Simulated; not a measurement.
{"formula": "Pr2Co2Al", "space_group": "Immm", "property": "plasma frequency and Fermi velocity", "method": {"name": "r²SCAN", "program": "Our DFT code and BoltzTraP2 26.3.1", "known_error": "In our tests on 28 metals, its plasma frequencies missed the measured ones by 13% in the median and were mostly too high, most of all in the magnets Fe and FeSn, at 1.7 and 2.6 times the measured."}, "notes": ["BoltzTraP2 interpolated the bands from 903 irreducible k-points. The sums over the Fermi surface are at 300 K, without spin–orbit coupling. The plasma frequency is Drude's, unscreened. All electrons are taken to have one mean free path λ, which isn't calculated. Correlations that make electrons heavier are left out.", "These are the figures of the magnetic order that is given, and can change much with that order.", "The remaining notes are on the crystal's structure and ground state.", "Pr is calculated as trivalent, with its 4f electrons held in the core, so their moment and levels are left out. Its PAW file is pslibrary's, regenerated with an added f projector that was set by agreement with VASP.", "r²SCAN puts the magnetic metals Cr, Fe and Co too low in energy beside many of their compounds, so one that has been made can seem unstable, most of all where that element is among its competing phases.", "r²SCAN can give a metal moments that are too large, or that the real one lacks, and can choose the wrong order."], "caution": "The crystal's structure or ground state is in some doubt; see the notes after the results.", "values": {"plasma_frequency_eV": 3.29, "rms_fermi_velocity_1e5_m_per_s": 3.94, "resistivity_times_mean_free_path_1e-16_ohm_m2": 19.7, "lowest_plasma_frequency_eV": 2.62, "highest_plasma_frequency_eV": 3.83, "resistivity_times_mean_free_path_along_best_axis_1e-16_ohm_m2": 14.4, "resistivity_times_mean_free_path_along_worst_axis_1e-16_ohm_m2": 29.9, "spin_polarisation_of_current_percent": 38}, "structure": {"cell": {"a": 4.304, "b": 5.159, "c": 9.452}, "sites": [["Pr", "4i", 0, 0, 0.3082], ["Co", "4g", 0, 0.2659, 0], ["Al", "2b", 0, 0.5, 0.5]], "relaxed_in": "r²SCAN", "starting_structure": "a measured one from the Crystallography Open Database"}, "ground_state": {"method": "r²SCAN", "program": "our DFT code", "energy_above_hull_meV_per_atom": 99, "magnetic_order_without_4f_moments": "ferromagnetic"}, "notes_on_the_results": {"notes": ["The plasma frequency is 3.83 eV along a, 3.30 along b and 2.62 along c, with a root mean square of 3.29.", "The resistivity times λ is 14.4 × 10⁻¹⁶ Ω m² along a, 20.2 along b and 29.9 along c, with a harmonic mean of 19.7.", "The mean plasma frequency is 2.74 eV for the majority spin and 1.82 eV for the minority spin, which add in squares. In these sums the two spins have 0.26 and 0.30 states per eV and atom, with root-mean-square velocities of 4.78 and 3.00 × 10⁵ m/s. With one relaxation time, the current's spin polarisation is 38%, in favour of the majority spin.", "The remaining notes are on the crystal's structure and ground state.", "Its cell's c ends 8% longer than in the measured structure from which it began, which is beyond the usual error."]}, "run_times": {"this_property": ["Our DFT code, r²SCAN single point with band energies, 5 runs (5 atoms, 864 k-points, spin-polarised): from 14 s (bands at 132 k-points) to 19 s (bands at 903 k-points) on 16 vCPUs (AMD EPYC), summing to 79 s.", "BoltzTraP2, band interpolation and Boltzmann transport, 3 runs (5 atoms, 10 bands): from 7 s (132 irreducible k-points) to 14 s (320 irreducible k-points) on 4 vCPUs (AMD EPYC), summing to 30 s.", "Together these used 23 vCPU-minutes."]}}